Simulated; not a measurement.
{"formula": "Ru5Pt", "space_group": "P-62m", "property": "surface energy and work function", "of": {"face": "(1 0 -1 0)", "termination": "half a plane of RuPt, with 2 Ru at 1.37 Å beneath it as cut"}, "method": {"name": "r²SCAN on a slab", "program": "dft", "known_error": "In our r²SCAN tests, work functions were 0.2 eV too low on average and up to 0.7 (37 faces of 16 crystals), and five elements' mean surface energies within 21% of measurement; compounds' are untested."}, "notes": ["The surface stress is rough: in our test on one face of a metal, it went from 0.8 to 1.9 N/m with the mesh and the thickness.", "The cut leaves half of one plane on each side, and a face that ends in a whole plane can have very different values.", "The cut breaks 34.5 Ru–Ru (2.65 to 2.77 Å) and 24.7 Ru–Pt (2.68 to 2.72 Å) bonds per nm², for the two new faces together.", "The slab is bare and stoichiometric. A learned potential (PET-OMat) chose its cut and starting positions, from which r²SCAN relaxed it. A reconstruction may have been missed, and no other thickness was tried.", "The values leave out spin–orbit coupling."], "values": {"surface_energy_J_per_m2": 3.29, "work_function_eV": 4.82, "tensile_surface_stress_averaged_over_directions_N_per_m": 2.5, "outer_atoms_move_out_from_slab_middle_A": {"Ru": -0.19, "Pt": -0.1}}, "structure": {"cell": {"a": 4.705, "c": 4.307}, "sites": [["Ru", "2c", "1/3", "2/3", 0], ["Ru", "3g", 0.3401, 0, 0.5], ["Pt", "1a", 0, 0, 0]], "relaxed_in": "r²SCAN", "starting_structure": "a calculated one from the Alexandria database", "slab": {"atoms": 48, "thickness_A": 16.3, "surface_cell": {"a": 4.31, "b": 9.41, "gamma": 90.0}}}, "ground_state": {"method": "r²SCAN", "program": "dft", "energy_above_hull_meV_per_atom": 19, "magnetic_order": "none"}, "notes_on_the_results": {"notes": ["Another cut of this face gives 3.34 J/m², as the mean of its two sides."]}, "run_times": {"this_property": ["The learned potential PET-OMat, first guess at the structure, which DFT may not use (6 atoms): 9 s on 4 vCPUs (AMD EPYC).", "The learned potential PET-OMat, screening and relaxations of candidate slabs, 3 runs (at most 112 atoms): from 32 s (1 face) to 1.9 min (13 faces) on 16 vCPUs, summing to 3.0 min.", "r²SCAN relaxation in a fixed cell, 6 runs (cell with vacuum): from 19 s (24 atoms, 64 k-points, 4 steps) to 5.2 min (60 atoms, 32 k-points, 5 steps) on 16 vCPUs, summing to 10 min.", "r²SCAN single point, 8 runs: from 13 s (24 atoms, 144 k-points, cell with vacuum) to 83 s (60 atoms, 60 k-points, cell with vacuum) on 16 vCPUs, summing to 7.7 min.", "r²SCAN single point, 3 runs (6 atoms): from 40 s (2,304 k-points) to 4.3 min (2,376 k-points) on 4 vCPUs (Intel Xeon), summing to 7.5 min.", "Together these used 6.1 vCPU-hours.", "These runs were for 6 cuts of its faces together."]}}